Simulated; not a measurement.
{"formula": "BaPt2SnSb", "space_group": "P2_1/m", "property": "Mössbauer parameters", "of": {"nucleus": "121Sb"}, "method": {"name": "r²SCAN", "program": "dft", "known_error": "In our tests its isomer shifts missed 16 measured ones by 0.5 mm/s on average, and its quadrupole couplings missed 83 measured ones of various elements, three of them Sb's, by 10% in the median."}, "notes": ["The parameters are for atoms at rest. Velocities are for the γ ray of 37.13 keV. The coupling is eQVzz, for the ground level's tabulated quadrupole moment Q of −543 mb (Stone, IAEA, INDC(NDS)-0833, 2021).", "The isomer shift is against InSb, from the density at the nucleus by a straight line that is fitted to the measured shifts of 16 sites. In our tests that line put InSb itself at +0.47 mm/s, and not at zero. How well it ranks similar crystals hasn't been tested.", "Spin–orbit coupling is left out, which can move the gradients at and beside Pt, Sn and Sb. In our tests it moved some heavy elements' by next to nothing, and Bi's in Bi₂Se₃ by over half."], "structure": {"cell": {"a": 4.775, "b": 4.713, "c": 10.746, "beta": 91.37}, "sites": [["Ba", "2e", 0.2416, 0.25, 0.2453], ["Pt", "2e", 0.2582, 0.25, 0.6248], ["Pt", "2e", 0.806, 0.25, 0.0028], ["Sn", "2e", 0.752, 0.25, 0.5003], ["Sb", "2e", 0.2891, 0.25, 0.8793]], "relaxed_in": "r²SCAN", "starting_structure": "a calculated one from the Open Quantum Materials Database"}, "values": {"sites": {"Sb": {"isomer_shift_mm_per_s": 0.89, "quadrupole_coupling_mm_per_s": -2.35, "Vzz_1e21_V_per_m2": 5.35, "asymmetry": 0.11, "Vzz_axis": "at 85° to its shortest bond (to Pt)"}}}, "ground_state": {"method": "r²SCAN", "program": "dft", "energy_above_hull_meV_per_atom": 3, "magnetic_order": "none"}, "notes_on_the_results": {"notes": ["By Löwdin's projections, Sb's valence shell holds 1.57 s and 3.39 p electrons, of which the p orbital along the axis of Vzz holds 1.11 electrons, and the two across it 1.14 each on average. These counts move charge from anions to cations, so they compare only between sites with like neighbours, and to about 0.03 electron. In our tests an imbalance of under 0.2 electron followed the gradient poorly. In a few test crystals an s electron was worth about −19 mm/s of shift, and a p electron +1."]}, "run_times": {"this_property": ["r²SCAN single point with electric field gradients, 2 runs (10 atoms): 20 s (756 k-points) and 40 s (1,620 k-points) on 16 vCPUs (AMD EPYC).", "r²SCAN single point (10 atoms, 384 k-points): 19 s on 16 vCPUs (AMD EPYC).", "Together these used 21 vCPU-minutes."]}}